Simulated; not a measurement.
{"formula": "Rb2(OH)Br", "space_group": "P2_1/m", "property": "point defect", "of": {"defect": "interstitial Br"}, "method": {"name": "HSE06 supercell at one k-point, with the atoms held where r²SCAN+rVV10 left them after a search in PBEsol, and corrected for its size", "program": "VASP 6.6.1, with our DFT code for the band gap and the permittivities, and pydefect 0.10.1 for the correction"}, "notes": ["Charges from +1 to −1 were calculated, in a supercell of 50 atoms whose images lie 10.3 Å apart. There, at one mean-value k-point, away from Γ, VASP relaxed twelve defect structures with PBEsol, and then, with r²SCAN+rVV10, the best at each charge that the defect held. A relaxation stops, often at its first step in the second functional, once it is predicted to gain under 4 meV more in the first or 8 meV in the second, and that gain is counted. One that runs out of steps may have up to 50 meV left. The size correction (after Kumagai and Oba) uses a static permittivity of 4.9 to 6.2 by axis.", "Each charge's spin was chosen at a k-point that splits degenerate levels, and in PBEsol unless another came close there, so a higher one may be the true one. Only its likeliest places were calculated, so a lower one may have been missed. Only the nearest neighbours are listed, so longer bonds may be left out.", "The remaining notes are on the crystal's structure and ground state.", "The gap in r²SCAN+rVV10 is typically 20 to 30% too narrow, by our tests."], "caution": "Some of these results are doubtful; see the notes after them.", "structure": {"cell": {"a": 6.848, "b": 4.43, "c": 8.845, "beta": 108.38}, "sites": [["Rb", "2e", 0.207, 0.25, 0.3831], ["Rb", "2e", 0.2175, 0.25, 0.9643], ["O", "2e", 0.808, 0.25, 0.8291], ["H", "2e", 0.6595, 0.25, 0.7886], ["Br", "2e", 0.6764, 0.25, 0.3016]], "relaxed_in": "r²SCAN+rVV10", "starting_structure": "a calculated one from the Materials Project"}, "values": {"host_band_gap_eV": 5.05, "stable_charges": [1, 0, -1], "transition_levels": [{"charges": "+1/0", "above_valence_band_eV": 1.88, "below_conduction_band_eV": 3.17}, {"charges": "0/-1", "above_valence_band_eV": 1.92, "below_conduction_band_eV": 3.13}]}, "ground_state": {"method": "r²SCAN+rVV10", "program": "our DFT code", "energy_above_hull_meV_per_atom": 9, "magnetic_order": "none"}, "notes_on_the_results": {"notes": ["VASP then ran HSE06 on three of the defect's structures and on the perfect cell, with the atoms held. Those are the states that were stable in r²SCAN or might become so, and the hybrid hasn't tested any other charge. The valence-band top is the perfect cell's highest level, moved by r²SCAN's step from its k-point to the true top, and the gap of 5.0 eV is HSE06's by our DFT code.", "As the Fermi level rises through the gap, the defect's charge goes from +1 to 0, then −1. (+1/0) lies 1.88 eV above the valence-band top and 3.17 eV below the conduction-band bottom. (0/−1) lies 1.92 eV above the valence-band top and 3.13 eV below the conduction-band bottom.", "Counting from the valence-band top, the study from r²SCAN+rVV10's energies, in the same gap, has (+1/0) at 1.69 eV; (0/−1) at 1.84 eV.", "At a charge of −1, it has 1 H at 2.10 Å, and one O atom has moved 1.4 Å away from it. At a charge of 0, with one unpaired electron and 81% of the atoms' spin on two Br, it has 1 H at 2.32 Å, 1 Br at 2.81 Å and 2 Rb at 3.17 Å, and one Br atom has moved 1.2 Å away from it. At a charge of +1, it has 1 O at 2.00 Å, 1 H at 2.26 Å and 1 Br at 2.58 Å, and one H atom has moved 1.0 Å away from it.", "At a charge of −1 at least one starting structure didn't settle, or rearranged the whole cell, and is left out.", "The charge 0 is stable by only 0.02 eV, which is within this method's error, so it may not be stable at all. HSE06 often makes so wide a gap too narrow, by a few tenths of an eV or, in the widest, by over 2 eV, so levels may lie further from one edge or both than is given, and one just inside the true gap may be missed."], "on_the_method": {"known_error": "This sort of defect wasn't checked systematically, but donors' levels deeper than 0.1 eV were 0.3 eV from measured ones on average, and anion vacancies' 0.5 eV."}}, "run_times": {"this_property": ["Our DFT code, r²SCAN single point, 2 runs (10 atoms): 7 s (36 k-points) and 13 s (144 k-points) on 4 vCPUs (AMD EPYC).", "Our DFT code, r²SCAN single point with band energies (10 atoms, 36 k-points, bands at 96 k-points): 9 s on 16 vCPUs (AMD EPYC).", "Our DFT code, r²SCAN single point with band energies (10 atoms, 36 k-points, bands at 37 k-points): 7 s on 4 vCPUs (AMD EPYC).", "Our DFT code, HSE06 single point with band energies (10 atoms, 30 k-points, bands at 3 k-points): 73 s on 16 vCPUs (Intel Xeon).", "Our DFT code, r²SCAN single point with band energies (10 atoms, 80 k-points, bands at 4 k-points): 9 s on 4 vCPUs (Intel Xeon).", "Our DFT code, r²SCAN DFPT Γ-point phonons, permittivity and Born charges with their ground state (10 atoms, 36 k-points, further k-points of its own for the field's response): 23 s on 16 vCPUs (Intel Xeon).", "pydefect, finite-size charge corrections, 14 runs: 2 to 3 s each on 4 vCPUs (AMD EPYC), summing to 31 s.", "Its runs, timed or not, include those on the perfect crystal, and the semilocal search for the defect's structures."]}}